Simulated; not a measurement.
{"material": "amorphous Si₀.₉Y₀.₁O₁.₉₅ on GaN", "family": "amorphous insulators on GaN and silicon carbide", "design": {"channel": "GaN", "host": "Si", "guest": "Y", "share": 0.1, "nitrogen": 0}, "what": "one cell of amorphous Si₀.₉Y₀.₁O₁.₉₅", "formula": "Y4O76Si35", "method": "Quenched from the melt with the learned potential PET-MAD, which also gave the vibrations, and relaxed with its cell in r²SCAN (our DFT code). The gap with vibrations is from one snapshot, so its difference from the gap at rest is noisy. A gap is at Γ. It passes over one filled level for every 20 anions, and up to as many empty ones that are spread over fewer than ten atoms. The optical permittivity is from r²SCAN in VASP.", "check_against_measurements": {"summary": "Barriers for holes were compared with 18 photoemission values from three groups, mostly of simple oxides on GaN. A change of insulator within one group's values was 0.63 eV off, against 1.03 eV for predicting no change, but among the metal oxides alone it was hardly better than predicting no change. Barriers for electrons failed the same check (1.6 eV off, no better than no change), and oxynitrides, the interface's own dipole and the other properties are unchecked.", "properties": {"barrier for holes": {"bar": "missed, with an error in a change of 0.63 eV, where 0.5 was allowed and predicting no change gives 1.03", "least_change_taken_as_resolved": "0.65 eV"}}, "failed": {"barrier for electrons": "an error in a change of 1.63 eV, against a bar of 0.50 and 1.60 for predicting no change"}}, "known_limit": "Against 12 measured cases on GaN and SiC, ten of this method's conduction edges were within about 0.8 eV, as often high as low. MgO's was about 3 eV too low, and that of an oxide of Al and Ti 1.5 eV too high. So a change in the barrier for electrons between insulators was no better than predicting none.", "caveats": ["By our own rule, a cell is partly crystallised if its cations' strongest Bragg peak is over half a perfect crystal's. Glassy ones have 0.15 to 0.4 of it, and some lie between.", "The hybrid's gaps of these glasses can miss those of real films by about 2 eV either way. Silica's is 9.9 eV against a measured 8.9 (Afanas'ev and Stesmans, 2000), and MgO's barriers on GaN are 2.3 eV for holes and 0.1 for electrons, against a measured 1.2 and 2.8 (Supardan and colleagues, 2019)."], "quench_ps": 13.8, "partly_crystallised": false, "density_g_cm3": 2.456, "optical_permittivity_zz": 2.234, "gap_ev": {"r2scan": 6.113, "hse06": 6.718, "dielectric_dependent_pbe0": 9.498, "dielectric_dependent_pbe0_with_vibrations": 8.472}, "cations": {"Si": {"anions_around": 4.0, "median_bond_angstrom": 1.62}, "Y": {"anions_around": 5.5, "median_bond_angstrom": 2.315}}, "largest_force_left_ev_angstrom": 0.04, "structure_from_learned_potential": {"lattice_angstrom": [[11.929, 0.0, 0.0], [0.0, 11.929, 0.0], [0.0, 0.0, 11.929]], "sites_fractional": [["O", 0.0948, 0.2976, 0.8936], ["Si", 0.5503, 0.5403, 0.2703], ["Y", 0.4583, 0.2232, 0.8902], ["O", 0.1009, 0.0526, 0.0229], ["O", 0.8457, 0.6979, 0.5815], ["O", 0.7576, 0.0358, 0.4421], ["O", 0.4061, 0.1581, 0.7365], ["Si", 0.9929, 0.2329, 0.835], ["O", 0.3571, 0.7132, 0.401], ["O", 0.15, 0.023, 0.2303], ["O", 0.4749, 0.9769, 0.1723], ["O", 0.9297, 0.0817, 0.5597], ["O", 0.3765, 0.3312, 0.202], ["O", 0.8325, 0.5456, 0.9873], ["O", 0.3, 0.9606, 0.6873], ["Si", 0.47, 0.683, 0.4686], ["O", 0.5476, 0.7895, 0.5131], ["O", 0.1308, 0.8994, 0.8557], ["O", 0.1839, 0.4441, 0.759], ["O", 0.8653, 0.9543, 0.0686], ["Si", 0.6629, 0.1012, 0.3688], ["Si", 0.1231, 0.7404, 0.1534], ["Si", 0.443, 0.0077, 0.3004], ["O", 0.902, 0.4761, 0.4958], ["Si", 0.7792, 0.6346, 0.6815], ["O", 0.2623, 0.2862, 0.4707], ["Si", 0.3829, 0.2021, 0.178], ["Si", 0.8841, 0.7331, 0.4573], ["Si", 0.1114, 0.4999, 0.0939], ["O", 0.8401, 0.5369, 0.2064], ["O", 0.4335, 0.5384, 0.1993], ["O", 0.9056, 0.7538, 0.9747], ["O", 0.7183, 0.1256, 0.2491], ["O", 0.997, 0.2517, 0.7007], ["O", 0.7978, 0.1449, 0.0136], ["Si", 0.016, 0.3207, 0.3636], ["O", 0.2837, 0.9409, 0.0788], ["O", 0.2382, 0.6568, 0.7074], ["O", 0.1892, 0.7672, 0.2704], ["Si", 0.7648, 0.0107, 0.9934], ["O", 0.7337, 0.9643, 0.8745], ["Si", 0.1977, 0.3898, 0.8822], ["O", 0.9967, 0.4234, 0.103], ["O", 0.2023, 0.159, 0.6443], ["Si", 0.9008, 0.824, 0.0887], ["O", 0.2275, 0.0963, 0.8489], ["O", 0.8441, 0.6522, 0.7967], ["O", 0.5847, 0.4095, 0.2951], ["Si", 0.7955, 0.4205, 0.5565], ["Si", 0.5894, 0.3508, 0.4193], ["Si", 0.8664, 0.4679, 0.0918], ["Si", 0.18, 0.1954, 0.5208], ["O", 0.5367, 0.5951, 0.3928], ["O", 0.2128, 0.4686, 0.1771], ["O", 0.162, 0.087, 0.441], ["Si", 0.5385, 0.7378, 0.6432], ["O", 0.5563, 0.0167, 0.3724], ["Si", 0.3293, 0.8134, 0.0621], ["Si", 0.809, 0.6691, 0.9267], ["O", 0.0224, 0.8304, 0.1479], ["O", 0.3072, 0.4713, 0.5871], ["O", 0.8006, 0.3444, 0.0752], ["O", 0.4886, 0.0337, 0.943], ["O", 0.386, 0.7722, 0.1803], ["O", 0.351, 0.9187, 0.3417], ["Si", 0.7665, 0.2696, 0.9569], ["Si", 0.8871, 0.0043, 0.4531], ["O", 0.8271, 0.2876, 0.5739], ["O", 0.0834, 0.2263, 0.2858], ["O", 0.9062, 0.8699, 0.4572], ["O", 0.4843, 0.8117, 0.7398], ["O", 0.6574, 0.6926, 0.6898], ["Y", 0.5798, 0.8564, 0.8899], ["O", 0.6425, 0.2767, 0.9134], ["Si", 0.0928, 0.0934, 0.326], ["O", 0.6859, 0.7187, 0.9413], ["Si", 0.341, 0.3981, 0.4817], ["O", 0.89, 0.3034, 0.3277], ["O", 0.9981, 0.6619, 0.4272], ["Y", 0.2811, 0.8136, 0.786], ["O", 0.4569, 0.6355, 0.5969], ["O", 0.065, 0.6191, 0.1401], ["O", 0.1016, 0.536, 0.5769], ["O", 0.2758, 0.1588, 0.1074], ["O", 0.3891, 0.1335, 0.295], ["Si", 0.1143, 0.0272, 0.8868], ["O", 0.4948, 0.1791, 0.0993], ["O", 0.4703, 0.3598, 0.4828], ["Si", 0.3324, 0.4537, 0.2345], ["O", 0.6239, 0.2204, 0.4197], ["Si", 0.0218, 0.5345, 0.4707], ["O", 0.8721, 0.2857, 0.8725], ["O", 0.654, 0.994, 0.0728], ["O", 0.1599, 0.4908, 0.9694], ["O", 0.3186, 0.3388, 0.9088], ["O", 0.8105, 0.7611, 0.169], ["Si", 0.2924, 0.0875, 0.7266], ["Si", 0.204, 0.0434, 0.1069], ["Si", 0.211, 0.5352, 0.6619], ["Si", 0.9388, 0.2146, 0.5882], ["O", 0.7716, 0.4992, 0.6636], ["Si", 0.3202, 0.7924, 0.2985], ["O", 0.7904, 0.6901, 0.368], ["O", 0.6435, 0.6173, 0.2097], ["O", 0.3169, 0.4669, 0.3677], ["O", 0.0018, 0.0976, 0.847], ["O", 0.96, 0.0544, 0.3424], ["O", 0.0687, 0.4446, 0.3745], ["Y", 0.8669, 0.1849, 0.192], ["Si", 0.5292, 0.0462, 0.0697], ["O", 0.4006, 0.8036, 0.9501], ["O", 0.2127, 0.7422, 0.051], ["Si", 0.7721, 0.6516, 0.2384], ["O", 0.683, 0.4215, 0.485], ["O", 0.0438, 0.2588, 0.4972]]}, "structure_after_r2scan": {"lattice_angstrom": [[11.893, 0.089, -0.347], [0.089, 11.717, -0.239], [-0.347, -0.239, 12.412]], "sites_fractional": [["O", 0.1023, 0.2943, 0.8929], ["Si", 0.5576, 0.5354, 0.2917], ["Y", 0.4697, 0.213, 0.8858], ["O", 0.1085, 0.0406, 0.9986], ["O", 0.8397, 0.7052, 0.5809], ["O", 0.7656, 0.036, 0.4366], ["O", 0.41, 0.1414, 0.7388], ["Si", 0.0005, 0.2338, 0.8239], ["O", 0.3683, 0.7181, 0.3818], ["O", 0.1335, 0.0209, 0.2075], ["O", 0.5138, 0.9793, 0.1756], ["O", 0.9449, 0.0793, 0.5538], ["O", 0.3696, 0.3372, 0.2191], ["O", 0.8445, 0.5482, 0.9723], ["O", 0.2997, 0.9459, 0.6768], ["Si", 0.4728, 0.6924, 0.4654], ["O", 0.5398, 0.7981, 0.5319], ["O", 0.1259, 0.8912, 0.8311], ["O", 0.1887, 0.4419, 0.7729], ["O", 0.84, 0.9618, 0.0966], ["Si", 0.6577, 0.1075, 0.3884], ["Si", 0.1119, 0.7556, 0.1504], ["Si", 0.4551, 0.0096, 0.29], ["O", 0.8887, 0.4788, 0.482], ["Si", 0.7876, 0.6415, 0.6815], ["O", 0.2676, 0.2756, 0.4598], ["Si", 0.3662, 0.2103, 0.1751], ["Si", 0.8881, 0.7297, 0.4645], ["Si", 0.1214, 0.5027, 0.092], ["O", 0.8518, 0.5416, 0.1877], ["O", 0.434, 0.5409, 0.2288], ["O", 0.8868, 0.767, 0.9897], ["O", 0.6844, 0.1509, 0.273], ["O", 0.0137, 0.2542, 0.6964], ["O", 0.8335, 0.1438, 0.994], ["Si", 0.0142, 0.3122, 0.3622], ["O", 0.3045, 0.968, 0.0854], ["O", 0.2274, 0.6464, 0.6995], ["O", 0.1908, 0.7702, 0.2619], ["Si", 0.7622, 0.0244, 0.0013], ["O", 0.7139, 0.9475, 0.9051], ["Si", 0.2078, 0.3827, 0.8878], ["O", 0.0072, 0.4263, 0.0896], ["O", 0.2131, 0.1489, 0.6246], ["Si", 0.8771, 0.8275, 0.1066], ["O", 0.2247, 0.0897, 0.8278], ["O", 0.8422, 0.6786, 0.7988], ["O", 0.5856, 0.4039, 0.3264], ["Si", 0.8054, 0.4235, 0.5628], ["Si", 0.5879, 0.3519, 0.4477], ["Si", 0.8773, 0.4727, 0.0752], ["Si", 0.1889, 0.1828, 0.5049], ["O", 0.5594, 0.6131, 0.4012], ["O", 0.2107, 0.4864, 0.1933], ["O", 0.1704, 0.0742, 0.4215], ["Si", 0.533, 0.7257, 0.6447], ["O", 0.5532, 0.0197, 0.3838], ["Si", 0.3153, 0.8303, 0.0561], ["Si", 0.8059, 0.6736, 0.9232], ["O", 0.9984, 0.8282, 0.1713], ["O", 0.2946, 0.4512, 0.5971], ["O", 0.8068, 0.3492, 0.0571], ["O", 0.4954, 0.0202, 0.9564], ["O", 0.3764, 0.7705, 0.1625], ["O", 0.3613, 0.921, 0.3186], ["Si", 0.7842, 0.2658, 0.9411], ["Si", 0.8961, 0.0022, 0.4484], ["O", 0.8432, 0.2891, 0.568], ["O", 0.0841, 0.221, 0.2881], ["O", 0.912, 0.8663, 0.459], ["O", 0.4796, 0.7869, 0.7471], ["O", 0.6545, 0.6712, 0.6792], ["Y", 0.561, 0.8392, 0.9003], ["O", 0.6556, 0.2615, 0.9028], ["Si", 0.0891, 0.0839, 0.3131], ["O", 0.6758, 0.7018, 0.9358], ["Si", 0.3359, 0.3943, 0.4884], ["O", 0.8871, 0.2958, 0.322], ["O", 0.0065, 0.6584, 0.4516], ["Y", 0.2745, 0.8046, 0.7742], ["O", 0.4477, 0.632, 0.5788], ["O", 0.0709, 0.629, 0.1156], ["O", 0.0841, 0.5046, 0.5912], ["O", 0.2464, 0.1797, 0.1145], ["O", 0.391, 0.1315, 0.2774], ["Si", 0.1152, 0.0214, 0.8669], ["O", 0.4674, 0.1862, 0.0918], ["O", 0.4676, 0.3647, 0.499], ["Si", 0.3287, 0.4622, 0.2561], ["O", 0.6254, 0.2202, 0.4591], ["Si", 0.0164, 0.5244, 0.4789], ["O", 0.8794, 0.2899, 0.8569], ["O", 0.6666, 0.0869, 0.0762], ["O", 0.1838, 0.4817, 0.9822], ["O", 0.3299, 0.3266, 0.9081], ["O", 0.7855, 0.7607, 0.1722], ["Si", 0.2932, 0.0763, 0.7153], ["Si", 0.1965, 0.0518, 0.0986], ["Si", 0.2011, 0.5174, 0.6688], ["Si", 0.9561, 0.2143, 0.5838], ["O", 0.8117, 0.5038, 0.6713], ["Si", 0.3248, 0.7927, 0.2813], ["O", 0.8057, 0.6827, 0.3634], ["O", 0.6493, 0.5921, 0.2206], ["O", 0.313, 0.4727, 0.3845], ["O", 0.0024, 0.0959, 0.8291], ["O", 0.9618, 0.0439, 0.3411], ["O", 0.064, 0.4388, 0.382], ["Y", 0.8159, 0.194, 0.1885], ["Si", 0.5327, 0.0615, 0.0768], ["O", 0.3766, 0.8037, 0.9467], ["O", 0.1841, 0.7918, 0.051], ["Si", 0.7745, 0.6448, 0.2381], ["O", 0.677, 0.4282, 0.5195], ["O", 0.0513, 0.2511, 0.4914]]}, "run_times": ["r²SCAN and HSE06 on the channel's crystal in our DFT code (4 atoms): 11 s on 16 vCPUs (Intel Xeon).", "melt, quench and vibrations of the glass with PET-MAD, 6 runs (115 atoms): 2,351 to 2,452 s each on 4 vCPUs (AMD EPYC).", "r²SCAN relaxation of the glass in our DFT code, 6 runs (115 atoms): 103 to 440 s each on 16 vCPUs (AMD EPYC).", "levels of the glass in our DFT code, once with HSE06 and twice with dielectric-dependent PBE0, 6 runs (115 atoms): 226 to 365 s each on 16 vCPUs (AMD EPYC).", "melt and quench of the insulator on the channel with PET-MAD, 10 runs (295 atoms): 897 to 1,769 s each on 16 vCPUs (AMD EPYC, Intel Xeon).", "r²SCAN relaxation of the stack in our DFT code, 10 runs (385 atoms): 435 to 673 s each on 16 vCPUs (AMD EPYC, Intel Xeon)."]}